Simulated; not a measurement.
{"formula": "CoPt3", "space_group": "Pm-3m", "property": "optical response and colour of a metal", "method": {"name": "r²SCAN", "program": "dft", "known_error": "In our tests on 21 metals, its reflectance near 633 nm missed the measured one by 4 percentage points in the median, but by 19 to 28 in copper, TiN and AuAl₂, and in an earlier test by 38 in VN."}, "notes": ["The spectrum is that of independent particles, without local fields or spin–orbit coupling. The free electrons' damping isn't calculated, but taken as 0.1 eV. The transitions between bands are smeared by 0.1 eV, and their lifetimes, which would smooth peaks and dips, are left out.", "A reflectance is a flat surface's at normal incidence, and the colour is that of its mirror reflection in daylight. They and ε are means over polarisations. The film is free-standing and has that mean ε, and the sunlight is AM1.5G. The sphere is far smaller than the wavelength, and a value for a range is a mean over photon energy.", "These are the figures of the magnetic order that is given, and can change much with that order. The plasma energy and colour can be far off if the moments are false.", "The lowest plasmon is taken as the first energy at which ε₁ rises through zero with an ε₂ under 2, or under 5 if that zero is sharp.", "The remaining notes are on the crystal's structure and ground state.", "r²SCAN can give a metal moments that are too large, or that the real one lacks, and can choose the wrong order."], "caution": "The crystal's structure or ground state is in some doubt; see the notes after the results.", "values": {"unscreened_plasma_energy_of_free_electrons_eV": 6.5, "lowest_plasmon_eV": null, "interband_onset_eV": null, "reflectance_percent": {"450 nm": 68, "550 nm": 68, "633 nm": 67, "650 nm": 67}, "permittivity_at_633_nm": {"ε1": -10, "ε2": 32}, "interband_ε2": {"0.5 eV": 43, "0.75 eV": 63, "1 eV": 55, "1.25 eV": 42, "1.5 eV": 33, "2 eV": 31, "3 eV": 14, "5 eV": 5.6}, "plasmonic_quality_−ε1/ε2_at_633_nm": 0.33, "colour_CIELAB": {"L*": 86, "a*": -1, "b*": 0, "C*": 1}, "sunlight_absorbed_by_an_opaque_piece_percent": 29, "daylight_through_a_10_nm_film_percent": 14, "absorption_of_a_small_sphere_in_water_um2_per_um3": {"400 to 700 nm": 11, "700 to 1350 nm": 3.3}, "mean_interband_ε2_from_800_to_2500_nm": 49}, "structure": {"cell": {"a": 3.871}, "sites": [["Co", "1a", 0, 0, 0], ["Pt", "3c", 0, 0.5, 0.5]], "relaxed_in": "r²SCAN", "starting_structure": "a measured one from the Crystallography Open Database"}, "ground_state": {"method": "r²SCAN", "program": "dft", "energy_above_hull_meV_per_atom": 0, "magnetic_order": "ferromagnetic"}, "notes_on_the_results": {"notes": ["The mean ε₁ first rises through zero at 6.70 eV, but with an ε₂ of 3.9 that is too damped to count as a plasmon. With such a loss a zero counts only if its width is under a fifth of its energy, and this one's is 5.36 eV. The mean ε has no plasmon up to 24 eV.", "Up to 8 eV, the mean ε₂ of the transitions between bands has a local peak of 69 at 0.8 eV. It is already over 1 at 0.3 eV, the lowest energy that is looked at, so no onset is given.", "The absorption of a small sphere of it in water has no strong, clear peak between 0.5 and 5 eV, but rises to 96 μm² per μm³ by 5 eV. The sphere's plasmon needs ε₁ near −3.5 and a small ε₂.", "The remaining notes are on the crystal's structure and ground state.", "Learned potentials relaxed some other structures of this formula and put them higher, and DFT didn't calculate them, so one may still be lower."]}, "run_times": {"this_property": ["r²SCAN single point with independent-particle optics (4 atoms, 3,456 k-points, 39 empty bands, spin-polarised): 6.5 min on 4 vCPUs (Intel Xeon)."]}}